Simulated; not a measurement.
{"series": "NH₃ splitting across the bonds of organosilicate glass (SiCOH) with one methyl group to each Si", "what_changes": "the bond", "about": "These values are gathered from the members' own records, and the series may have further members that aren't given here. A pair of members is compared in the methods that have both. The methods disagree on it if two put it in opposite orders, each by more than any stated margin, and it's otherwise too close to tell if one is within that margin. Signs are counted likewise. A percentage is null where the mean size is within the margin. Agreement between methods doesn't show that they're right.", "quantities": [{"quantity": "the lowest top over the free gas, in eV", "methods_and_checks": ["Plane-wave PAW DFT in VASP 6.6.1, at Γ, in periodic amorphous cells with no surface, which a learned potential quenched or annealed and DFT relaxed. The learned potential PET-MAD searched the bonds, and r²SCAN+rVV10 repeated a few. The other methods are single points at its structures. A molecule H–Y splits across a bond M–X, to give M–Y and X–H. It reacts, with no second one to help it, and energies have no zero-point term. A top is a path's highest saddle, and its barrier counts from the lowest minimum found before it, inside the film. A lowest value is among the few bonds that DFT repeated, and a typical one is a mean over about three near the potential's median. Energies over the free gas include the strain of making room in a cell of fixed volume, which a surface would spare, and which can outweigh the bonds' own energies in a dense film or for a large molecule. At a metal, Y usually ends among several cations, of which M is only one and needn't be the nearest, so a film's different bonds can give much the same products. In a silicate X may have no second Si, so that the reaction there cuts no bridge between two Si. These reactions missed our thin check against measurements: the lowest energies of reaction were about 1.1 eV (530%) too low, the measured ones lay between our lowest and typical ones, and one of three orders was wrong. In small molecules all four functionals put such tops about 0.2 eV (15%) under CCSD(T)'s, so their agreement doesn't bound the error. A typical value is also unsure by about 0.2 eV (11 to 27%), from the choice of bonds. In films with a metal, a harder search moved values by up to 0.4 eV (about half their size), and a large molecule's typical ones by far more."], "members": [{"member": "Si–CH₃", "note": "Of the 6 bonds studied, the molecule splits at another bond first at 1.", "r²SCAN+rVV10": 1.67, "r²SCAN": 1.86, "rev-vdW-DF2": 1.62, "PBE0-D3(BJ)": 1.73}, {"member": "Si–O", "r²SCAN+rVV10": 0.93, "r²SCAN": 1.12, "rev-vdW-DF2": 0.83, "PBE0-D3(BJ)": 0.95}], "agreement": {"margin": 0.1, "all methods": {"on_each_member's_sign": {"agree": 2, "disagree": 0}, "on_each_pair's_order": {"agree": 1, "disagree": 0}}, "r²SCAN against r²SCAN+rVV10": {"on_each_member's_sign": {"agree": 2, "disagree": 0}, "on_each_pair's_order": {"agree": 1, "disagree": 0}, "mean_difference": 0.19, "mean_absolute_difference_as_percent_of_the_mean_size": 14.6, "mean_absolute_difference_in_changes_between_members_as_percent_of_their_mean_size": 0.0}, "rev-vdW-DF2 against r²SCAN+rVV10": {"on_each_member's_sign": {"agree": 2, "disagree": 0}, "on_each_pair's_order": {"agree": 1, "disagree": 0}, "mean_difference": -0.075, "mean_absolute_difference_as_percent_of_the_mean_size": 5.8, "mean_absolute_difference_in_changes_between_members_as_percent_of_their_mean_size": 6.8}, "PBE0-D3(BJ) against r²SCAN+rVV10": {"on_each_member's_sign": {"agree": 2, "disagree": 0}, "on_each_pair's_order": {"agree": 1, "disagree": 0}, "mean_difference": 0.04, "mean_absolute_difference_as_percent_of_the_mean_size": 3.1, "mean_absolute_difference_in_changes_between_members_as_percent_of_their_mean_size": 5.4}}}, {"quantity": "the barrier at the bond with the lowest top, in eV", "methods_and_checks": ["Plane-wave PAW DFT in VASP 6.6.1, at Γ, in periodic amorphous cells with no surface, which a learned potential quenched or annealed and DFT relaxed. The learned potential PET-MAD searched the bonds, and r²SCAN+rVV10 repeated a few. The other methods are single points at its structures. A molecule H–Y splits across a bond M–X, to give M–Y and X–H. It reacts, with no second one to help it, and energies have no zero-point term. A top is a path's highest saddle, and its barrier counts from the lowest minimum found before it, inside the film. A lowest value is among the few bonds that DFT repeated, and a typical one is a mean over about three near the potential's median. Energies over the free gas include the strain of making room in a cell of fixed volume, which a surface would spare, and which can outweigh the bonds' own energies in a dense film or for a large molecule. At a metal, Y usually ends among several cations, of which M is only one and needn't be the nearest, so a film's different bonds can give much the same products. In a silicate X may have no second Si, so that the reaction there cuts no bridge between two Si. These reactions missed our thin check against measurements: the lowest energies of reaction were about 1.1 eV (530%) too low, the measured ones lay between our lowest and typical ones, and one of three orders was wrong. In small molecules all four functionals put such tops about 0.2 eV (15%) under CCSD(T)'s, so their agreement doesn't bound the error. A typical value is also unsure by about 0.2 eV (11 to 27%), from the choice of bonds. In films with a metal, a harder search moved values by up to 0.4 eV (about half their size), and a large molecule's typical ones by far more."], "members": [{"member": "Si–CH₃", "note": "Of the 6 bonds studied, the molecule splits at another bond first at 1.", "r²SCAN+rVV10": 1.99, "r²SCAN": 1.97, "rev-vdW-DF2": 1.86, "PBE0-D3(BJ)": 1.99}, {"member": "Si–O", "r²SCAN+rVV10": 1.25, "r²SCAN": 1.23, "rev-vdW-DF2": 1.08, "PBE0-D3(BJ)": 1.22}], "agreement": {"margin": 0.1, "all methods": {"on_each_member's_sign": {"agree": 2, "disagree": 0}, "on_each_pair's_order": {"agree": 1, "disagree": 0}}, "r²SCAN against r²SCAN+rVV10": {"on_each_member's_sign": {"agree": 2, "disagree": 0}, "on_each_pair's_order": {"agree": 1, "disagree": 0}, "mean_difference": -0.02, "mean_absolute_difference_as_percent_of_the_mean_size": 1.2, "mean_absolute_difference_in_changes_between_members_as_percent_of_their_mean_size": 0.0}, "rev-vdW-DF2 against r²SCAN+rVV10": {"on_each_member's_sign": {"agree": 2, "disagree": 0}, "on_each_pair's_order": {"agree": 1, "disagree": 0}, "mean_difference": -0.15, "mean_absolute_difference_as_percent_of_the_mean_size": 9.3, "mean_absolute_difference_in_changes_between_members_as_percent_of_their_mean_size": 5.4}, "PBE0-D3(BJ) against r²SCAN+rVV10": {"on_each_member's_sign": {"agree": 2, "disagree": 0}, "on_each_pair's_order": {"agree": 1, "disagree": 0}, "mean_difference": -0.015, "mean_absolute_difference_as_percent_of_the_mean_size": 0.9, "mean_absolute_difference_in_changes_between_members_as_percent_of_their_mean_size": 4.1}}}, {"quantity": "the lowest energy of reaction, in eV", "methods_and_checks": ["Plane-wave PAW DFT in VASP 6.6.1, at Γ, in periodic amorphous cells with no surface, which a learned potential quenched or annealed and DFT relaxed. The learned potential PET-MAD searched the bonds, and r²SCAN+rVV10 repeated a few. The other methods are single points at its structures. A molecule H–Y splits across a bond M–X, to give M–Y and X–H. It reacts, with no second one to help it, and energies have no zero-point term. A top is a path's highest saddle, and its barrier counts from the lowest minimum found before it, inside the film. A lowest value is among the few bonds that DFT repeated, and a typical one is a mean over about three near the potential's median. Energies over the free gas include the strain of making room in a cell of fixed volume, which a surface would spare, and which can outweigh the bonds' own energies in a dense film or for a large molecule. At a metal, Y usually ends among several cations, of which M is only one and needn't be the nearest, so a film's different bonds can give much the same products. In a silicate X may have no second Si, so that the reaction there cuts no bridge between two Si. These reactions missed our thin check against measurements: the lowest energies of reaction were about 1.1 eV (530%) too low, the measured ones lay between our lowest and typical ones, and one of three orders was wrong. In small molecules all four functionals put such tops about 0.2 eV (15%) under CCSD(T)'s, so their agreement doesn't bound the error. A typical value is also unsure by about 0.2 eV (11 to 27%), from the choice of bonds. In films with a metal, a harder search moved values by up to 0.4 eV (about half their size), and a large molecule's typical ones by far more."], "members": [{"member": "Si–CH₃", "r²SCAN+rVV10": -0.8, "r²SCAN": -0.84, "rev-vdW-DF2": -0.74, "PBE0-D3(BJ)": -0.75}, {"member": "Si–O", "r²SCAN+rVV10": -0.11, "r²SCAN": 0.06, "rev-vdW-DF2": -0.13, "PBE0-D3(BJ)": -0.13}], "agreement": {"margin": 0.1, "all methods": {"on_each_member's_sign": {"agree": 1, "disagree": 0, "too_close_to_tell": 1}, "on_each_pair's_order": {"agree": 1, "disagree": 0}}, "r²SCAN against r²SCAN+rVV10": {"on_each_member's_sign": {"agree": 1, "disagree": 0, "too_close_to_tell": 1}, "on_each_pair's_order": {"agree": 1, "disagree": 0}, "mean_difference": 0.065, "mean_absolute_difference_as_percent_of_the_mean_size": 23.1, "mean_absolute_difference_in_changes_between_members_as_percent_of_their_mean_size": 30.4}, "rev-vdW-DF2 against r²SCAN+rVV10": {"on_each_member's_sign": {"agree": 2, "disagree": 0}, "on_each_pair's_order": {"agree": 1, "disagree": 0}, "mean_difference": 0.02, "mean_absolute_difference_as_percent_of_the_mean_size": 8.8, "mean_absolute_difference_in_changes_between_members_as_percent_of_their_mean_size": 11.6}, "PBE0-D3(BJ) against r²SCAN+rVV10": {"on_each_member's_sign": {"agree": 2, "disagree": 0}, "on_each_pair's_order": {"agree": 1, "disagree": 0}, "mean_difference": 0.015, "mean_absolute_difference_as_percent_of_the_mean_size": 7.7, "mean_absolute_difference_in_changes_between_members_as_percent_of_their_mean_size": 10.1}}}, {"quantity": "a typical top over the free gas, in eV", "methods_and_checks": ["Plane-wave PAW DFT in VASP 6.6.1, at Γ, in periodic amorphous cells with no surface, which a learned potential quenched or annealed and DFT relaxed. The learned potential PET-MAD searched the bonds, and r²SCAN+rVV10 repeated a few. The other methods are single points at its structures. A molecule H–Y splits across a bond M–X, to give M–Y and X–H. It reacts, with no second one to help it, and energies have no zero-point term. A top is a path's highest saddle, and its barrier counts from the lowest minimum found before it, inside the film. A lowest value is among the few bonds that DFT repeated, and a typical one is a mean over about three near the potential's median. Energies over the free gas include the strain of making room in a cell of fixed volume, which a surface would spare, and which can outweigh the bonds' own energies in a dense film or for a large molecule. At a metal, Y usually ends among several cations, of which M is only one and needn't be the nearest, so a film's different bonds can give much the same products. In a silicate X may have no second Si, so that the reaction there cuts no bridge between two Si. These reactions missed our thin check against measurements: the lowest energies of reaction were about 1.1 eV (530%) too low, the measured ones lay between our lowest and typical ones, and one of three orders was wrong. In small molecules all four functionals put such tops about 0.2 eV (15%) under CCSD(T)'s, so their agreement doesn't bound the error. A typical value is also unsure by about 0.2 eV (11 to 27%), from the choice of bonds. In films with a metal, a harder search moved values by up to 0.4 eV (about half their size), and a large molecule's typical ones by far more."], "members": [{"member": "Si–CH₃", "note": "It's over 2 bonds. Of the 3 typical bonds studied, the molecule splits at another bond first at 1.", "r²SCAN+rVV10": 2.25, "r²SCAN": 2.49, "rev-vdW-DF2": 2.26, "PBE0-D3(BJ)": 2.37}, {"member": "Si–O", "note": "It's over 3 bonds.", "r²SCAN+rVV10": 1.52, "r²SCAN": 1.74, "rev-vdW-DF2": 1.45, "PBE0-D3(BJ)": 1.58}], "agreement": {"margin": 0.1, "all methods": {"on_each_member's_sign": {"agree": 2, "disagree": 0}, "on_each_pair's_order": {"agree": 1, "disagree": 0}}, "r²SCAN against r²SCAN+rVV10": {"on_each_member's_sign": {"agree": 2, "disagree": 0}, "on_each_pair's_order": {"agree": 1, "disagree": 0}, "mean_difference": 0.23, "mean_absolute_difference_as_percent_of_the_mean_size": 12.2, "mean_absolute_difference_in_changes_between_members_as_percent_of_their_mean_size": 2.7}, "rev-vdW-DF2 against r²SCAN+rVV10": {"on_each_member's_sign": {"agree": 2, "disagree": 0}, "on_each_pair's_order": {"agree": 1, "disagree": 0}, "mean_difference": -0.03, "mean_absolute_difference_as_percent_of_the_mean_size": 2.1, "mean_absolute_difference_in_changes_between_members_as_percent_of_their_mean_size": 11.0}, "PBE0-D3(BJ) against r²SCAN+rVV10": {"on_each_member's_sign": {"agree": 2, "disagree": 0}, "on_each_pair's_order": {"agree": 1, "disagree": 0}, "mean_difference": 0.09, "mean_absolute_difference_as_percent_of_the_mean_size": 4.8, "mean_absolute_difference_in_changes_between_members_as_percent_of_their_mean_size": 8.2}}}, {"quantity": "a typical barrier, in eV", "methods_and_checks": ["Plane-wave PAW DFT in VASP 6.6.1, at Γ, in periodic amorphous cells with no surface, which a learned potential quenched or annealed and DFT relaxed. The learned potential PET-MAD searched the bonds, and r²SCAN+rVV10 repeated a few. The other methods are single points at its structures. A molecule H–Y splits across a bond M–X, to give M–Y and X–H. It reacts, with no second one to help it, and energies have no zero-point term. A top is a path's highest saddle, and its barrier counts from the lowest minimum found before it, inside the film. A lowest value is among the few bonds that DFT repeated, and a typical one is a mean over about three near the potential's median. Energies over the free gas include the strain of making room in a cell of fixed volume, which a surface would spare, and which can outweigh the bonds' own energies in a dense film or for a large molecule. At a metal, Y usually ends among several cations, of which M is only one and needn't be the nearest, so a film's different bonds can give much the same products. In a silicate X may have no second Si, so that the reaction there cuts no bridge between two Si. These reactions missed our thin check against measurements: the lowest energies of reaction were about 1.1 eV (530%) too low, the measured ones lay between our lowest and typical ones, and one of three orders was wrong. In small molecules all four functionals put such tops about 0.2 eV (15%) under CCSD(T)'s, so their agreement doesn't bound the error. A typical value is also unsure by about 0.2 eV (11 to 27%), from the choice of bonds. In films with a metal, a harder search moved values by up to 0.4 eV (about half their size), and a large molecule's typical ones by far more."], "members": [{"member": "Si–CH₃", "note": "It's over 2 bonds. Of the 3 typical bonds studied, the molecule splits at another bond first at 1.", "r²SCAN+rVV10": 2.04, "r²SCAN": 2.04, "rev-vdW-DF2": 1.95, "PBE0-D3(BJ)": 2.11}, {"member": "Si–O", "note": "It's over 3 bonds.", "r²SCAN+rVV10": 1.75, "r²SCAN": 1.77, "rev-vdW-DF2": 1.61, "PBE0-D3(BJ)": 1.76}], "agreement": {"margin": 0.1, "all methods": {"on_each_member's_sign": {"agree": 2, "disagree": 0}, "on_each_pair's_order": {"agree": 1, "disagree": 0}}, "r²SCAN against r²SCAN+rVV10": {"on_each_member's_sign": {"agree": 2, "disagree": 0}, "on_each_pair's_order": {"agree": 1, "disagree": 0}, "mean_difference": 0.01, "mean_absolute_difference_as_percent_of_the_mean_size": 0.5, "mean_absolute_difference_in_changes_between_members_as_percent_of_their_mean_size": 6.9}, "rev-vdW-DF2 against r²SCAN+rVV10": {"on_each_member's_sign": {"agree": 2, "disagree": 0}, "on_each_pair's_order": {"agree": 1, "disagree": 0}, "mean_difference": -0.115, "mean_absolute_difference_as_percent_of_the_mean_size": 6.1, "mean_absolute_difference_in_changes_between_members_as_percent_of_their_mean_size": 17.2}, "PBE0-D3(BJ) against r²SCAN+rVV10": {"on_each_member's_sign": {"agree": 2, "disagree": 0}, "on_each_pair's_order": {"agree": 1, "disagree": 0}, "mean_difference": 0.04, "mean_absolute_difference_as_percent_of_the_mean_size": 2.1, "mean_absolute_difference_in_changes_between_members_as_percent_of_their_mean_size": 20.7}}}, {"quantity": "a typical energy of reaction, in eV", "methods_and_checks": ["Plane-wave PAW DFT in VASP 6.6.1, at Γ, in periodic amorphous cells with no surface, which a learned potential quenched or annealed and DFT relaxed. The learned potential PET-MAD searched the bonds, and r²SCAN+rVV10 repeated a few. The other methods are single points at its structures. A molecule H–Y splits across a bond M–X, to give M–Y and X–H. It reacts, with no second one to help it, and energies have no zero-point term. A top is a path's highest saddle, and its barrier counts from the lowest minimum found before it, inside the film. A lowest value is among the few bonds that DFT repeated, and a typical one is a mean over about three near the potential's median. Energies over the free gas include the strain of making room in a cell of fixed volume, which a surface would spare, and which can outweigh the bonds' own energies in a dense film or for a large molecule. At a metal, Y usually ends among several cations, of which M is only one and needn't be the nearest, so a film's different bonds can give much the same products. In a silicate X may have no second Si, so that the reaction there cuts no bridge between two Si. These reactions missed our thin check against measurements: the lowest energies of reaction were about 1.1 eV (530%) too low, the measured ones lay between our lowest and typical ones, and one of three orders was wrong. In small molecules all four functionals put such tops about 0.2 eV (15%) under CCSD(T)'s, so their agreement doesn't bound the error. A typical value is also unsure by about 0.2 eV (11 to 27%), from the choice of bonds. In films with a metal, a harder search moved values by up to 0.4 eV (about half their size), and a large molecule's typical ones by far more."], "members": [{"member": "Si–CH₃", "note": "It's over 3 bonds.", "r²SCAN+rVV10": -0.7, "r²SCAN": -0.74, "rev-vdW-DF2": -0.63, "PBE0-D3(BJ)": -0.64}, {"member": "Si–O", "note": "It's over 3 bonds.", "r²SCAN+rVV10": 0.48, "r²SCAN": 0.7, "rev-vdW-DF2": 0.51, "PBE0-D3(BJ)": 0.51}], "agreement": {"margin": 0.1, "all methods": {"on_each_member's_sign": {"agree": 2, "disagree": 0}, "on_each_pair's_order": {"agree": 1, "disagree": 0}}, "r²SCAN against r²SCAN+rVV10": {"on_each_member's_sign": {"agree": 2, "disagree": 0}, "on_each_pair's_order": {"agree": 1, "disagree": 0}, "mean_difference": 0.09, "mean_absolute_difference_as_percent_of_the_mean_size": 22.0, "mean_absolute_difference_in_changes_between_members_as_percent_of_their_mean_size": 22.0}, "rev-vdW-DF2 against r²SCAN+rVV10": {"on_each_member's_sign": {"agree": 2, "disagree": 0}, "on_each_pair's_order": {"agree": 1, "disagree": 0}, "mean_difference": 0.05, "mean_absolute_difference_as_percent_of_the_mean_size": 8.5, "mean_absolute_difference_in_changes_between_members_as_percent_of_their_mean_size": 3.4}, "PBE0-D3(BJ) against r²SCAN+rVV10": {"on_each_member's_sign": {"agree": 2, "disagree": 0}, "on_each_pair's_order": {"agree": 1, "disagree": 0}, "mean_difference": 0.045, "mean_absolute_difference_as_percent_of_the_mean_size": 7.6, "mean_absolute_difference_in_changes_between_members_as_percent_of_their_mean_size": 2.5}}}]}